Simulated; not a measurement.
{"property": "cleavage", "host": "Mo2C", "host_structure": "ζ-Fe2N-type", "plane": "(0 0 1)", "series": ["The cleavage of ζ-Fe2N-type Mo2C", "The cleavage of ζ-Fe2N-type crystals on (0 0 1)"], "definition": "The work of separation is the energy to part the crystal at a cut, per unit area, and so is the sum of the two new faces' energies. The rigid one moves the two sides apart with no atom relaxed, and the traction is its slope with the opening. The cut is the one with the lowest relaxed work that was found in the plane's own cell, and the lowest work also counts any wider cell that was searched. Griffith's toughness is the stress intensity at which a sharp mode-I crack on this plane releases the lowest work, by anisotropic elasticity in plane strain. It is given as a range over the directions of the crack's front. It leaves out lattice trapping and plastic flow, so a ductile metal's real toughness is far higher. The z axis is the plane's normal, so a slab's upper face is (0 0 1).", "method": "r²SCAN in VASP 6.6.1 (a patched build), on 36 atoms that are 15.6 Å thick, in a cell of 4.72 × 6.05 Å, with about 12.5 Å of vacuum once they're apart. The learned potential PET-MAD ranked 21 cuts of the plane's own cell, and searched the lowest for other forms, in 160 relaxations from shakes and bursts of heat. No wider cell was searched. r²SCAN then relaxed the starts that are listed, and every value and structure here is DFT's. No atom was added or removed, and a reconstruction of a longer period would be missed. Proposed forms in which a layer peels off were left out, since in a metastable crystal they begin another phase. So were clean faces on which the search's heat or hard shakes had put an atom on another element's site, or sunk one metal below another, which takes diffusion. The slab's middle, with 10 of its atoms, was held as in the crystal. The rest was relaxed on 16 k-points, and the energy is on 50 k-points, with Methfessel–Paxton smearing of 0.2 eV and, where its faces differ, a dipole correction. A relaxation had that only if the slab has a gap and its two vacuum levels differ by over 1 eV. The closed cell has the same points in the plane, and its cut was opened by lengthening its third vector, with fewer points along that as it opens, which can move the curve's tail by up to 3% of the work. All values are from plane waves to 600 eV and the PAW datasets Mo_sv_GW and C_GW_new. Stresses were corrected for the basis's Pulay stress. Moments, parallel on each face, were tried on any d elements among the atoms that lose bonds, and then also on any C or N that loses about three or more. A magnetic state is given if it's over 4 meV lower, so where moments are just setting in, a traction can be too high by a few per cent of the peak. PBEsol, RPBE and r²SCAN+rVV10 repeated the key energies, and the traction at r²SCAN's peak, as single points on its structures, strained to their own lattices, but for r²SCAN+rVV10, which is on r²SCAN's. The other functionals had the starting moments of r²SCAN's magnetic states, and tried no others. Bader's charges are from critic2. Neighbours are listed out to 2.56 Å, or to 1.22 times the nearest one's distance if that is more, and gaps are those on the k-mesh. There is no spin–orbit coupling, zero-point motion or temperature.", "known_errors": "The main method missed its check against published measurements, most of them taken from abstracts or at second hand: Griffith's toughness was off by 64% (1.3 MPa√m) at the median of 12 measured planes of metallic crystals, and too low in 9, as plastic flow adds to the real one, and the order was right in 60% of the pairs whose measurements differ by over 30%. The plane of lowest toughness was one that is seen to cleave most readily in 36 of 47 crystals. In a sample of planes, a finer k-mesh or a thicker slab moved the work by under 1%, but by 3% where a face reconstructs deeply. Single points in a second code, our DFT code, on the same structures gave most works within 2%, and all within about 4%. With dispersion a slab still attracts its images: twice the vacuum raised such functionals' works by up to 0.013 J/m², which is 3% of a layered crystal's. A harder search of the wider cells was then added wherever a wider form competes, except in metallic elements, but such a plane may have a still lower one. The traction is that of the cut of the lowest rigid work, and on the learned potential another cut's peak is over 10% lower in 4% of planes.", "rigid_work_of_separation_J_per_m2": {"r2SCAN": 7.44, "PBEsol": 7.94, "RPBE": 6.61, "r2SCAN+rVV10": 8.15}, "relaxed_work_of_separation_J_per_m2": {"r2SCAN": 6.56, "PBEsol": 7.15, "RPBE": 5.83, "r2SCAN+rVV10": 7.25}, "agreement_on_the_lowest_work": "The methods span 1.42 J/m², or 21% of their mean size.", "peak_traction_GPa": {"r2SCAN": 50.6, "PBEsol": 53.9, "RPBE": 46.9, "r2SCAN+rVV10": 52.4}, "agreement_on_the_traction": "The methods span 7 GPa, or 14% of their mean size.", "opening_at_the_peak_r2SCAN_ang": 0.6, "Griffith_toughness_r2SCAN_MPa_sqrt_m": [1.68, 1.7], "stiffness_along_the_normal_r2SCAN_GPa": 512, "cut": {"bonds_broken_in_the_cell": "4 Mo–C of 2.10 Å, 2 Mo–C of 2.13 Å", "outermost_atoms": "1 C on both faces", "shape": "it shares one atomic plane's atoms between the sides", "bonds_broken_per_nm2": 21.0, "rigid_work_per_broken_bond_r2SCAN_eV": 2.21}, "perfect_crystal_r2SCAN": {"space_group": "Pbcn (60)", "conventional_cell_to_which_the_indices_refer": {"a_ang": 4.722, "b_ang": 6.053, "c_ang": 5.211}, "atoms": [{"element": "C", "neighbours_ang": "4 Mo at 2.100, 2 Mo at 2.127", "bader_charge_e": -1.56}, {"element": "Mo", "neighbours_ang": "2 C at 2.100, 1 C at 2.127", "bader_charge_e": 0.78}]}, "rigid_opening_r2SCAN": {"columns": ["opening_ang", "energy_J_per_m2", "traction_GPa"], "rows": ["0 | 0.0 | -0.03", "0.15 | 0.203 | 25.2", "0.3 | 0.705 | 40.3", "0.45 | 1.376 | 48.1", "0.6 | 2.122 | 50.6", "0.8 | 3.124 | 48.6", "1.05 | 4.257 | 41.5", "1.4 | 5.493 | 29.0", "1.9 | 6.545 | 14.2", "2.6 | 7.141 | 4.58", "3.6 | 7.377 | 1.0", "apart | 7.442 | –"]}, "starts_on_the_coarser_mesh_r2SCAN": [{"start": "the rigid cut", "cut": {"bonds_broken_in_the_cell": "4 Mo–C of 2.10 Å", "outermost_atoms": "2 Mo on both faces", "gap_between_its_atomic_planes_ang": 0.83}, "work_J_per_m2": 6.73}, {"start": "the rigid cut", "work_J_per_m2": 6.62}, {"start": "the rigid cut", "cut": {"bonds_broken_in_the_cell": "4 Mo–C of 2.10 Å, 2 Mo–C of 2.13 Å", "outermost_atoms": "2 Mo on the upper face and 2 C on the lower", "gap_between_its_atomic_planes_ang": 0.89}, "work_J_per_m2": 6.67}, {"start": "the potential's lowest", "work_J_per_m2": 6.56, "ended": "as the one given"}, {"start": "the potential's lowest", "cut": {"bonds_broken_in_the_cell": "4 Mo–C of 2.10 Å, 2 Mo–C of 2.13 Å", "outermost_atoms": "2 Mo on the upper face and 2 C on the lower", "gap_between_its_atomic_planes_ang": 0.89}, "work_J_per_m2": 6.66}, {"start": "a shake of the best", "work_J_per_m2": 6.56}], "relaxed_slab_r2SCAN": {"work_function_eV": 5.05, "outermost_atoms_of_either_face": [{"element": "C", "depth_ang": 0.0, "moved_outwards_ang": -0.17, "moved_sideways_ang": 2.14, "neighbours_ang": "1 Mo at 1.940, 1 Mo at 2.012, 1 Mo at 2.059", "bader_charge_e": -1.11}, {"element": "Mo", "depth_ang": 0.81, "moved_outwards_ang": -0.09, "moved_sideways_ang": 0.23, "neighbours_ang": "1 C at 2.012, 1 C at 2.063", "bader_charge_e": 0.62}, {"element": "Mo", "depth_ang": 0.83, "moved_outwards_ang": -0.11, "moved_sideways_ang": 0.14, "neighbours_ang": "1 C at 1.940, 1 C at 2.029", "bader_charge_e": 0.67}, {"element": "Mo", "depth_ang": 1.51, "moved_outwards_ang": 0.03, "moved_sideways_ang": 0.11, "neighbours_ang": "1 C at 2.059, 1 C at 2.082, 1 C at 2.149", "bader_charge_e": 0.84}, {"element": "Mo", "depth_ang": 1.64, "moved_outwards_ang": -0.09, "moved_sideways_ang": 0.17, "neighbours_ang": "1 C at 2.072, 1 C at 2.088", "bader_charge_e": 0.53}], "structure": {"cell_ang": [[4.722, 0.0, 0.0], [0.0, 6.053, 0.0], [0.0, 0.0, 28.1]], "atoms_ang": ["C 2.140 -2.230 6.424", "C -2.347 -5.307 11.461", "Mo -3.658 -0.844 7.251", "Mo -3.344 -3.909 7.230", "Mo -1.186 -2.184 7.936", "Mo -1.286 -5.205 8.060", "C -2.393 -0.745 8.833", "C 0.015 -3.758 8.771", "Mo -3.498 -2.316 9.736", "Mo -3.564 -5.302 9.788", "Mo -1.169 -0.736 10.556", "Mo -1.161 -3.789 10.552", "C 0.003 -2.278 11.443", "C -2.358 -5.304 16.690", "Mo -3.565 -0.738 12.350", "Mo -3.519 -3.764 12.350", "Mo -1.204 -2.289 13.178", "Mo -1.158 -5.315 13.178", "C -2.361 -0.741 14.067", "C 0.000 -3.767 14.067", "Mo -3.519 -2.289 14.955", "Mo -3.565 -5.315 14.955", "Mo -1.158 -0.738 15.784", "Mo -1.204 -3.764 15.784", "C 0.014 -2.281 16.673", "C -0.221 -5.257 21.710", "Mo -3.522 -0.763 17.582", "Mo -3.530 -3.763 17.577", "Mo -1.203 -2.275 18.346", "Mo -1.137 -5.343 18.398", "C -2.346 -0.732 19.362", "C -0.031 -3.771 19.300", "Mo -3.648 -2.179 20.074", "Mo -3.547 -5.211 20.198", "Mo -0.983 -0.882 20.904", "Mo -1.297 -3.870 20.883"]}}, "run_times": ["r²SCAN relaxation of the crystal, in VASP (12 atoms): 1,795 s on 32 vCPUs (AMD EPYC).", "a search of cuts and their faces on the learned potential PET-MAD (36 atoms): 544 s on 16 vCPUs (AMD EPYC).", "r²SCAN relaxation of a slab, in VASP, 5 runs (36 atoms): 2,283 to 2,976 s each on 32 vCPUs (AMD EPYC, Intel Xeon).", "r²SCAN trial of moments, in VASP, 4 runs (36 atoms): 1,927 to 2,753 s each on 32 vCPUs (AMD EPYC, Intel Xeon).", "r²SCAN relaxation of a slab, from a shake, in VASP (36 atoms): 2,225 s on 32 vCPUs (AMD EPYC).", "r²SCAN single point of a slab, in VASP, 6 runs (36 atoms): 511 to 6,516 s each on 32 vCPUs (AMD EPYC, Intel Xeon).", "r²SCAN single point of the closed cell, in VASP (36 atoms): 1,103 s on 32 vCPUs (AMD EPYC).", "r²SCAN single point of a partly opened cut, in VASP, 10 runs (36 atoms): 759 to 2,298 s each on 32 vCPUs (AMD EPYC, Intel Xeon).", "PBEsol relaxation of the crystal, in VASP (12 atoms): 360 s on 32 vCPUs (AMD EPYC).", "PBEsol single point of the closed cell, in VASP (36 atoms): 736 s on 32 vCPUs (AMD EPYC).", "PBEsol single point of a slab, in VASP, 2 runs (36 atoms): 1,349 to 2,507 s each on 32 vCPUs (AMD EPYC, Intel Xeon).", "PBEsol single point of a partly opened cut, in VASP (36 atoms): 1,153 s on 32 vCPUs (AMD EPYC).", "RPBE relaxation of the crystal, in VASP (12 atoms): 312 s on 32 vCPUs (AMD EPYC).", "RPBE single point of the closed cell, in VASP (36 atoms): 880 s on 32 vCPUs (AMD EPYC).", "RPBE single point of a slab, in VASP, 2 runs (36 atoms): 1,713 to 2,071 s each on 32 vCPUs (AMD EPYC).", "RPBE single point of a partly opened cut, in VASP (36 atoms): 930 s on 32 vCPUs (Intel Xeon).", "r²SCAN+rVV10 single point of the closed cell, in VASP (36 atoms): 1,009 s on 32 vCPUs (AMD EPYC).", "r²SCAN+rVV10 single point of a slab, in VASP, 2 runs (36 atoms): 1,441 to 2,243 s each on 32 vCPUs (AMD EPYC).", "r²SCAN+rVV10 single point of a partly opened cut, in VASP (36 atoms): 2,195 s on 32 vCPUs (AMD EPYC).", "r²SCAN phonons and stiffness of the unstrained crystal, in VASP (24 atoms): 9,174 s on 32 vCPUs (AMD EPYC)."]}